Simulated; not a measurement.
{"formula": "CdSnF6", "space_group": "R-3", "property": "doping limits", "method": {"name": "r²SCAN supercells of the charged native defects, at one k-point, corrected for their size, and set against HSE06's band edges", "program": "VASP 6.6.1, with our DFT code for the band edges and the permittivity, and pydefect 0.10.1 for the correction", "known_error": "Where two crystals' limits differed by 0.75 eV or more, the one with the lower value had reached the higher measured carrier density in 26 of 26 p-type pairs, mostly against three oxides, and 36 of 47 n-type ones, and in wide gaps the limits can be too hopeful by 0.7 eV or more."}, "notes": ["The limits are from vacancies of Cd, Sn and F; the vacancy of a whole SnF₆ ion; interstitial Cd, Sn and F; the antisites F on Cd, F on Sn, Cd on F, Sn on F, Sn on Cd and Cd on Sn. Net charges are in brackets, with any spin. With its electrons paired, each is taken at its usual charges, or, if it has none, at growing charges of both signs, up to one that is too great for it, and beyond 4 only as far as its ions' full charges lead. Unpaired electrons are tried where one of those states has a level for them. A listed state needn't be the defect's stable one anywhere in the gap, and at a high charge may include carriers that the host traps beside it. No molecular ion was calculated as an interstitial. The supercell has 48 atoms, and its images lie 9.5 Å apart. There, at one mean-value k-point, away from Γ, VASP relaxed 73 defect structures with PBEsol, and then, with r²SCAN, each defect's best at each charge that it held. A relaxation stops, often at its first step in the second functional, once it is predicted to gain under 4 meV more in the first or 8 meV in the second, and that gain is counted. One that runs out of steps may have up to 50 meV left. The size correction (after Kumagai and Oba) uses a static permittivity of 5.4 to 6.0 by axis.", "A limit is the Fermi level at which the first of these native defects costs nothing, and says nothing of whether a dopant dissolves or is shallow. The growth may be as rich in F as the element is at 0 K, and isn't limited by the hot gas.", "The remaining notes are on the crystal's structure and ground state.", "The gap of a halide in r²SCAN is typically 25 to 35% too narrow, by our tests."], "caution": "Some of these results are doubtful; see the notes after them.", "structure": {"cell": {"a": 5.287, "c": 14.849}, "sites": [["Cd", "3a", 0, 0, 0], ["Sn", "3b", 0, 0, 0.5], ["F", "18f", 0.0158, 0.3109, 0.5775]], "relaxed_in": "r²SCAN", "starting_structure": "a calculated one from the Materials Project"}, "values": {"host_band_gap_eV": 6.25, "p_type_limit_above_valence_band_eV": 0.72, "n_type_limit_below_conduction_band_eV": -0.23, "growth_for_these_limits": "the best for each doping", "are_only_lower_bounds": true}, "ground_state": {"method": "r²SCAN", "program": "our DFT code", "energy_above_hull_meV_per_atom": 0, "magnetic_order": "none"}, "notes_on_the_results": {"notes": ["Aligned by the mean electrostatic potential, HSE06's valence-band top lies 1.00 eV below r²SCAN's, and its conduction-band bottom 0.38 eV above r²SCAN's, whose gap is 4.87 eV with the supercell's settings. These values leave out spin–orbit coupling, which hardly changes the ground state's gap. The chemical potentials are bounded by the crystal's competing phases, calculated in our DFT code with r²SCAN at 0 K. Any lower form of its own formula is ignored.", "p-type limit: 0.72 eV, counted from the valence-band top into the gap. With the Fermi level there, Sn on Cd (2+) and interstitial Cd (2+) cost nothing. This is in the growth that favours p-type doping most, with chemical potentials, counted from the elements at 0 K, of −7.52 eV for Cd, −13.66 eV for Sn and 0.00 eV for F, in equilibrium with F₂.", "In that growth, with the Fermi level at the valence-band top, the formation energies, in the order in which the donors would pin it, are −1.44 eV for Sn on Cd (2+), −1.44 eV for interstitial Cd (2+), −0.30 eV for interstitial F (+), −0.52 eV for the SnF₆ vacancy (2+), −0.04 eV for the F vacancy (+), 3.57 eV for Cd on F (2+, spin 1/2), 3.60 eV for F on Sn (2+, spin 3/2), 7.31 eV for F on Sn (3+), 5.23 eV for interstitial Sn (2+), 2.79 eV for Sn on Cd (+, spin 1/2), 2.98 eV for F on Sn (+, spin 1), 3.38 eV for F on Cd (+, spin 1), 4.03 eV for interstitial Cd (+, spin 1/2), 9.87 eV for Sn on F (2+, spin 1/2), 6.63 eV for Cd on F (+) and 13.83 eV for Sn on F (+). Where a defect costs more at a greater charge, by these energies it never takes that charge with the Fermi level in the gap. For interstitial Sn (4+), interstitial Sn (3+), Cd on F (3+), Sn on F (3+) and Sn on F (5+) there is only a rough estimate from PBEsol, by which each would pin the Fermi level later. Sn on Cd (2+) has 6 F at 1.99 Å, where Cd had 6 F at 2.23 Å.", "n-type limit: −0.23 eV, counted from the conduction-band bottom into the gap, and so inside the band. Only with the Fermi level there would the F vacancy (−) and interstitial F (−) cost nothing. In a gap this wide, the error in that edge leaves it open whether n-type doping is hindered. This is in the growth that favours n-type doping most, with chemical potentials, counted from the elements at 0 K, of −1.26 eV for Cd, −1.24 eV for Sn and −3.11 eV for F, in equilibrium with solid CdF₂ from the Materials Project.", "In that growth, with the Fermi level at the conduction-band bottom, the formation energies, in the order in which the acceptors would pin it, are 0.23 eV for the F vacancy (−), 0.23 eV for interstitial F (−), 0.75 eV for the Cd vacancy (2−), 1.22 eV for Cd on Sn (2−), 1.99 eV for F on Cd (3−), 4.38 eV for F on Cd (2−, spin 1/2), 3.93 eV for Sn on F (−), 3.97 eV for Cd on Sn (−, spin 1/2), 3.99 eV for Cd on F (−), 4.81 eV for the Cd vacancy (−, spin 1/2) and 7.63 eV for F on Cd (−). For the Sn vacancy (4−), F on Sn (−), F on Sn (3−), F on Sn (5−), Cd on F (3−), a lower form of Sn on F (−) and Sn on F (3−) there is only a rough estimate from PBEsol, by which each would pin the Fermi level later. Around the F vacancy (−), its nearest Sn (at first 1.97 Å away) moves about 0.5 Å inwards, and its nearest Cd (at first 2.23 Å away) moves about 0.6 Å inwards.", "HSE06 often falls short in a gap this wide. DD-RSH-CAM, a hybrid whose exact exchange follows the crystal's screening in r²SCAN, puts the band edges 10.3 eV apart, by our DFT code and without spin–orbit coupling. With its edges in place of HSE06's, the same defects would give a p-type limit of 3.63 eV and an n-type limit of 0.95 eV. That can't be trusted across so large a difference, but the limits from HSE06 are probably too hopeful.", "F on Cd (3+) and F on Cd (2+) are left out, since each doesn't hold that charge here, and takes electrons from the valence band or from distant atoms. F on Sn (4+) is left out, since it gave no energy, so a limit may in truth lie deeper in the gap. Whether a defect holds a charge was tested only in PBEsol or r²SCAN, so a state that is left out might be held with the Fermi level between r²SCAN's band edge and HSE06's. The p-type limit lies beyond r²SCAN's own band edge, so such a state could pin the Fermi level sooner. A hole or an electron in a wide orbital that is made of a band's own states is taken to move with that band's edge from r²SCAN to HSE06. The formation energies above include that change, which is 0.38 eV for interstitial Cd (+, spin 1/2), 1.00 eV for F on Cd (+, spin 1), 4.02 eV for F on Sn (3+), 1.00 eV for F on Sn (2+, spin 3/2) and 0.75 eV for Cd on F (−).", "A self-trapped hole in the perfect crystal, which isn't counted here, costs nothing with the Fermi level 1.47 eV above the valence-band top, so by this method it pins the Fermi level there first."]}, "run_times": {"this_property": ["Our DFT code, r²SCAN single point (8 atoms, 98 k-points): 4 s on 4 vCPUs (AMD EPYC 9R45).", "Our DFT code, HSE06 single point with band energies (8 atoms, 50 k-points, bands at 1 k-point): 19 s on 16 vCPUs (AMD EPYC).", "Our DFT code, r²SCAN single point with band energies (8 atoms, 196 k-points, bands at 4 k-points): 7 s on 4 vCPUs (Intel Xeon).", "Our DFT code, r²SCAN DFPT Γ-point phonons, permittivity and Born charges with their ground state (8 atoms, 98 k-points, further k-points of its own for the field's response): 18 s on 16 vCPUs (AMD EPYC).", "pydefect, finite-size charge corrections, 102 runs: 2 to 4 s each on 4 vCPUs, summing to 4.4 min.", "Our DFT code, r²SCAN DFPT permittivity and Born charges with their ground state (8 atoms, 98 k-points, further k-points of its own for the field's response): 8 s on 16 vCPUs (Intel Xeon).", "Our DFT code, RPA@r²SCAN dielectric matrix at one q-point with its ground state (8 atoms, 4 k-points, 1,076 empty bands, 150 eV screening cutoff): 7 s on 16 vCPUs (AMD EPYC).", "Our DFT code, DD-RSH-CAM single point (8 atoms, 50 k-points): 11 s on 16 vCPUs (AMD EPYC).", "Our DFT code, DD-RSH-CAM's screened stand-in single point with band energies (8 atoms, 50 k-points, bands at 1 k-point): 21 s on 16 vCPUs (AMD EPYC).", "Its runs, timed or not, include those on the perfect crystal, and any on an element, but not those behind its hull of competing phases."]}}